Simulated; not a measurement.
{"formula": "La3Ag4Al4", "space_group": "Immm", "property": "orbital make-up of the electronic states", "method": {"name": "r²SCAN, with Löwdin's projections of the states", "program": "our DFT code", "known_error": "In our tests on 61 crystals, our DFT code and VASP agreed within 0.05 eV on a centre and 1 point on a share nine times in ten, but another choice of orbitals often changes a share by 10 to 60% of itself, and typically moves a centre by 0.1 eV, or by 0.3 for an early metal's d and 0.7 for a metal's p."}, "notes": ["Our DFT code projects the states on free atoms' orbitals, made orthogonal by Löwdin's method, and our own script averages over energy, so counts and shares are approximate.", "A shell's centre is the mean energy of the middle 80% of its filled states, over all its element's atoms, and its marks are the means around their 10% and 90% points. Its count includes its share of the bonds, so a formally empty shell has one too.", "Energies are from the Fermi level, and states are counted down to −12 eV, or −17 for La 5d and Al 3p. A shell may have gaps between its marks, so its centre is a mean and needn't be a level. Weight in a distant band can pull a mark far out, and the centre too.", "Densities of states are of both spins, and are converged to about 5%, except beside narrow peaks and in dips. Those at the Fermi level are averaged over about 0.1 eV, so beside a steep edge they take in its tail.", "The rest of the states lies in shells that aren't named, such as most elements' outer s, or in no orbital, as between the atoms. Most metals' empty p shells aren't projected on, so their neighbours' counts and shares take in part of that weight.", "The d shell of La is wide enough to take in part of the neighbours' states, so its weight in the filled states and at the Fermi level can be too high.", "The f shell of La is empty in the free atom, so its count is mixed in from other states, and its weight in the filled states and at the Fermi level depends much on the projection."], "values": {"filled_shells": {"La 5d": {"electrons_per_atom": 2.1, "centre_eV": -1.85, "lower_mark_eV": -5.6, "upper_mark_eV": -0.2}, "La 4f": {"electrons_per_atom": 0.1, "centre_eV": -1.41, "lower_mark_eV": -5.1, "upper_mark_eV": -0.1}, "Ag 4d": {"electrons_per_atom": 9.7, "centre_eV": -5.29, "lower_mark_eV": -6.0, "upper_mark_eV": -4.5}, "Al 3p": {"electrons_per_atom": 2.4, "centre_eV": -1.92, "lower_mark_eV": -5.4, "upper_mark_eV": -0.3}}, "states_at_the_fermi_level_per_eV_per_atom": 0.75, "mean_states_per_eV_per_atom_in_ranges_from_the_fermi_level": {"−1.5 to 0 eV": 0.63, "−0.3 to 0 eV": 0.77, "0 to 0.3 eV": 0.72, "0 to 1.5 eV": 0.53}, "shares_at_the_fermi_level_percent": {"La 5d": 47, "Al 3p": 35, "Ag 4d": 4, "La 4f": 4, "the rest": 10}, "states_at_the_fermi_level_per_eV_per_atom_of_its_element": {"La 5d": 1.31, "La 4f": 0.099, "Ag 4d": 0.078, "Al 3p": 0.72}}, "structure": {"cell": {"a": 4.182, "b": 4.61, "c": 26.96}, "sites": [["La", "2a", 0, 0, 0], ["La", "4j", 0.5, 0, 0.3503], ["Ag", "4i", 0, 0, 0.2525], ["Ag", "4j", 0.5, 0, 0.0975], ["Al", "4i", 0, 0, 0.4505], ["Al", "4j", 0.5, 0, 0.1952]], "relaxed_in": "r²SCAN", "starting_structure": "a calculated one from the Alexandria database"}, "ground_state": {"method": "r²SCAN", "program": "our DFT code", "energy_above_hull_meV_per_atom": 55, "magnetic_order": "none"}, "notes_on_the_results": {"notes": ["Within 1.5 eV of the Fermi level the density of states, per eV and atom and averaged over about 0.1 eV, is highest (0.79) at −0.25 eV. It stays above half of that from −1.43 to +1.13 eV. Within 1.5 eV of the Fermi level it is lowest (0.25) at the upper end of that range."]}, "run_times": {"this_property": ["Our DFT code, r²SCAN single point with density of states (11 atoms, 9×9×9 k-mesh, 16×16×16 k-mesh for the density of states): 62 s on 16 vCPUs (AMD EPYC)."]}}